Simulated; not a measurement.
{"formula": "CoPtCuGa", "space_group": "F-43m", "property": "orbital make-up of the electronic states", "method": {"name": "r²SCAN, with Löwdin's projections of the states", "program": "our DFT code", "known_error": "In our tests on 61 crystals, our DFT code and VASP agreed within 0.05 eV on a centre and 1 point on a share nine times in ten, but another choice of orbitals often changes a share by 10 to 60% of itself, and typically moves a centre by 0.1 eV, or by 0.3 for an early metal's d and 0.7 for a metal's p."}, "notes": ["Our DFT code projects the states on free atoms' orbitals, made orthogonal by Löwdin's method, and our own script averages over energy, so counts and shares are approximate.", "A shell's centre is the mean energy of the middle 80% of its filled states, over all its element's atoms, and its marks are the means around their 10% and 90% points. Its count includes its share of the bonds, so a formally empty shell has one too.", "Energies are from the Fermi level, and states are counted down to −12 eV, or −17 for Ga 4s and Ga 4p. A shell may have gaps between its marks, so its centre is a mean and needn't be a level. Weight in a distant band can pull a mark far out, and the centre too.", "Densities of states are of both spins, and are converged to about 5%, except beside narrow peaks and in dips. Those at the Fermi level are averaged over about 0.1 eV, so beside a steep edge they take in its tail.", "The rest of the states lies in shells that aren't named, such as most elements' outer s, or in no orbital, as between the atoms. Most metals' empty p shells aren't projected on, so their neighbours' counts and shares take in part of that weight.", "These states are calculated without spin–orbit coupling, which would split Pt 5d.", "The remaining notes are on the crystal's structure and ground state.", "r²SCAN puts the magnetic metals Cr, Fe and Co too low in energy beside many of their compounds, so one that has been made can seem unstable, most of all where that element is among its competing phases.", "r²SCAN can give a metal moments that are too large, or that the real one lacks, and can choose the wrong order."], "values": {"filled_shells": {"Co 3d": {"electrons_per_atom": 7.8, "centre_eV": -2.3, "lower_mark_eV": -4.5, "upper_mark_eV": -0.9}, "Pt 5d": {"electrons_per_atom": 9.1, "centre_eV": -3.98, "lower_mark_eV": -5.9, "upper_mark_eV": -1.7}, "Cu 3d": {"electrons_per_atom": 9.7, "centre_eV": -2.95, "lower_mark_eV": -4.7, "upper_mark_eV": -1.6}, "Ga 4s": {"electrons_per_atom": 1.2, "centre_eV": -7.75, "lower_mark_eV": -9.9, "upper_mark_eV": -2.4}, "Ga 4p": {"electrons_per_atom": 2.6, "centre_eV": -4.37, "lower_mark_eV": -7.3, "upper_mark_eV": -1.0}}, "states_at_the_fermi_level_per_eV_per_atom": 0.32, "mean_states_per_eV_per_atom_in_ranges_from_the_fermi_level": {"−1.5 to 0 eV": 0.74, "−0.3 to 0 eV": 0.33, "0 to 0.3 eV": 0.32, "0 to 1.5 eV": 0.4}, "shares_at_the_fermi_level_percent": {"Co 3d": 33, "Ga 4p": 21, "Pt 5d": 15, "Cu 3d": 12, "Ga 4s": 3, "the rest": 16}, "states_at_the_fermi_level_per_eV_per_atom_of_its_element": {"Co 3d": 0.42, "Pt 5d": 0.2, "Cu 3d": 0.15, "Ga 4s": 0.042, "Ga 4p": 0.27}}, "structure": {"cell": {"a": 5.938}, "sites": [["Co", "4a", 0, 0, 0], ["Pt", "4b", 0.5, 0.5, 0.5], ["Cu", "4c", 0.25, 0.25, 0.25], ["Ga", "4d", 0.75, 0.75, 0.75]], "relaxed_in": "r²SCAN", "starting_structure": "a calculated one from the Alexandria database"}, "ground_state": {"method": "r²SCAN", "program": "our DFT code", "energy_above_hull_meV_per_atom": 78, "magnetic_order": "antiferromagnetic"}, "notes_on_the_results": {"notes": ["Within 1.5 eV of the Fermi level the density of states, per eV and atom and averaged over about 0.1 eV, is highest (1.31) at −1.20 eV. Within 1.5 eV of the Fermi level it is lowest (0.19) at +1.45 eV."]}, "run_times": {"this_property": ["Our DFT code, r²SCAN single point with density of states (8 atoms, 10×10×10 k-mesh, 18×18×18 k-mesh for the density of states, spin-polarised): 68 s on 16 vCPUs (AMD EPYC)."]}}